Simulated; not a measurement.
{"formula": "BaCuScS3", "space_group": "Cmcm", "property": "electric field gradients and quadrupole couplings", "method": {"name": "r²SCAN", "program": "dft", "known_error": "In our tests on 74 crystals, 83 quadrupole couplings of various elements lay typically 10% from the measured ones, and within 25% four times in five, though small ones can be far off."}, "notes": ["The gradients are for atoms at rest. Vzz is the tensor's principal value of largest size. A coupling is the size of eQVzz/h, for the isotope's tabulated quadrupole moment Q (Stone, IAEA, INDC(NDS)-0833, 2021). A site's number counts its element's sites in the structure's order.", "The remaining notes are on the crystal's structure and ground state.", "r²SCAN puts Cu's and Ag's filled d levels too high, so such a compound's gap is typically 0.6 to 1.1 eV too narrow, and can close."], "values": {"sites": {"Ba": {"Vzz_1e21_V_per_m2": 4.53, "asymmetry": 0.75, "isotope": "137Ba", "quadrupole_coupling_size_MHz": 25.9, "highest_NQR_line_MHz": 14.1}, "Cu": {"Vzz_1e21_V_per_m2": -0.83, "asymmetry": 0.36, "Vzz_axis": "along c", "isotope": "63Cu", "quadrupole_coupling_size_MHz": 4.42, "highest_NQR_line_MHz": 2.26}, "Sc": {"Vzz_1e21_V_per_m2": 0.92, "asymmetry": 0.29, "isotope": "45Sc", "quadrupole_coupling_size_MHz": 4.92, "highest_NQR_line_MHz": 1.04}, "S1": {"Vzz_1e21_V_per_m2": 2.67, "asymmetry": 0.73, "isotope": "33S", "quadrupole_coupling_size_MHz": 4.47, "highest_NQR_line_MHz": 2.43}, "S2": {"Vzz_1e21_V_per_m2": 2.96, "asymmetry": 0.41, "isotope": "33S", "quadrupole_coupling_size_MHz": 4.97, "highest_NQR_line_MHz": 2.55}}}, "structure": {"cell": {"a": 3.894, "b": 13.443, "c": 9.805}, "sites": [["Ba", "4c", 0, 0.256, 0.25], ["Cu", "4c", 0, 0.5329, 0.25], ["Sc", "4a", 0, 0, 0], ["S", "4c", 0, 0.9375, 0.25], ["S", "8f", 0, 0.3732, 0.5544]], "relaxed_in": "r²SCAN", "starting_structure": "a calculated one from the Materials Project"}, "ground_state": {"method": "r²SCAN", "program": "dft", "energy_above_hull_meV_per_atom": 0, "magnetic_order": "none"}, "notes_on_the_results": {"notes": ["By Löwdin's projections, Cu's d orbitals hold 9.75 electrons, and dxy + dx²−y² − (dxz + dyz)/2 − dz² is +0.02, with z along the axis of Vzz. These counts move charge from anions to cations, so they compare only between sites with like neighbours, and to about 0.03 electron. A positive imbalance makes Vzz more positive, but uneven p orbitals, which aren't counted, often outweigh it."]}, "run_times": {"this_property": ["r²SCAN single point with electric field gradients (12 atoms, 160 k-points): 8 s on 4 vCPUs (AMD EPYC).", "r²SCAN single point (12 atoms, 160 k-points): 12 s on 4 vCPUs (AMD EPYC).", "Together these used 80 vCPU-seconds."]}}